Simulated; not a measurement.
{"material": "Pd(001) on W-ended W₂B(001) (CuAl₂ structure)", "family": "metal films on ceramics with which they would react", "design": {"metal": "Pd(001)", "substrate": "W2B(001):W"}, "interface": "Pd(001) on W-ended W₂B(001) (CuAl₂ structure)", "metal_structure": "fcc", "model": "A clean film on a clean face, at 0 K. It is strained to a common cell with at least six of its atoms to a layer, and never to a smaller one or a multiple of that, even where the two lattices match, so it usually meets the face at many different sites. The work of adhesion is the work to part them, or twice the metal's surface energy if that is less. The contact angle follows from it by the Young–Dupré equation.", "method": "r²SCAN+rVV10 with PAW at 450 eV, in the DFT code. The learned potential PET-MAD searched for the face's reconstruction and the film's placing, and DFT relaxed the lowest that it found, with the ceramic's lower half held and the film's outer layers rigid. There is no dipole correction. Each material's crystal and surface energy, and an insulator's band edges, were calculated once beforehand, and aren't among this design's timed runs.", "check_against_measurements": {"summary": "This method failed its check. On 45 pairs that would react, changes in the work of adhesion were 1.3 J/m² from those of liquid drops, mostly read at second hand, where 0.45 was allowed and predicting none gives 0.94. Under half of the large changes had the right sign. The drops' works were divided by 0.78, for temperature. A real drop lies on the products of its reaction, while this film lies on the unreacted crystal. The angle was not scored, and the height and any barrier are unchecked.", "properties": {}}, "known_limit": "The work to part is the strained film's, while the metal's surface energy is the unstrained one. The contact angle, the cap on the work of adhesion and any interface energy therefore mix the two, and may be biased where the strain changes the film's area by over 5%, as it does in this cell. The size of that bias wasn't calculated.", "warnings": ["This face's ending names its highest atoms, or an ionic crystal's highest cation, which needn't make up its whole outer plane."], "work_of_adhesion_J_per_m2": 4.2, "work_to_part_J_per_m2": 5.82, "work_to_part_before_sides_relax_J_per_m2": 6.0, "work_to_part_by_PET_MAD_J_per_m2": 5.01, "contact_angle_degrees": 0, "metal_surface_energy_J_per_m2": 2.1, "ceramic_surface_energy_mean_of_both_faces_J_per_m2": 3.58, "first_layer_above_highest_ceramic_atom_angstrom": 2.15, "first_layer_to_nearest_ceramic_atom": {"Pd–W": {"least_angstrom": 2.57, "mean_angstrom": 2.62}, "Pd–B": {"least_angstrom": 3.15, "mean_angstrom": 3.62}}, "in_the_top_angstrom_of_a_cell_of_the_bare_face": "4 W and 1 B", "area_angstrom2": 61.6, "film_principal_strains": [-0.0491, -0.0491], "angle_as_laid_between_film_shortest_in_plane_bond_and_face_shortest_repeat_degrees": 45.0, "k_mesh": [3, 3, 1], "crystals": ["W₂B is indexed in I4/mcm, with a = 5.551 Å, c = 4.748 Å, as DFT relaxed it. It started from the Crystallography Open Database's entry 1511333, which PET-MAD relaxed first."], "structure_relaxed_by_PET_MAD": {"cell_angstrom": [[5.551, 5.551, 0.0], [-5.551, 5.551, 0.0], [0.0, 0.0, 27.312]], "elements": ["W", "W", "W", "W", "W", "W", "W", "W", "B", "B", "B", "B", "W", "W", "W", "W", "W", "W", "W", "W", "B", "B", "B", "B", "W", "W", "W", "W", "W", "W", "W", "W", "B", "B", "B", "B", "W", "W", "W", "W", "W", "W", "W", "W", "B", "B", "B", "B", "Pd", "Pd", "Pd", "Pd", "Pd", "Pd", "Pd", "Pd", "Pd", "Pd", "Pd", "Pd", "Pd", "Pd", "Pd", "Pd", "Pd", "Pd", "Pd", "Pd", "Pd", "Pd", "Pd", "Pd", "Pd", "Pd", "Pd", "Pd", "Pd", "Pd", "Pd", "Pd", "Pd", "Pd", "Pd", "Pd"], "positions_angstrom": [[-0.959, 3.685, 13.354], [-0.967, 9.315, 13.347], [0.965, 7.418, 13.355], [0.974, 1.782, 13.347], [-3.69, 4.583, 13.356], [1.777, 4.578, 13.346], [3.678, 6.507, 13.352], [-1.794, 6.514, 13.346], [-2.774, 2.774, 12.181], [-2.775, 8.325, 12.259], [0.001, 11.1, 12.238], [-0.002, 5.552, 12.238], [1.815, 6.499, 10.994], [-3.713, 6.499, 10.989], [-1.816, 4.604, 10.996], [3.713, 4.603, 10.992], [-0.95, 1.814, 10.996], [-0.952, 7.388, 10.992], [0.946, 9.285, 10.992], [0.946, 3.712, 10.989], [0.001, -0.001, 9.781], [0.001, 5.55, 9.781], [-2.775, 2.774, 9.817], [2.775, 2.774, 9.77], [-0.943, 3.718, 8.586], [-0.943, 9.269, 8.586], [0.943, 7.384, 8.586], [0.943, 1.833, 8.586], [-3.718, 4.608, 8.586], [1.833, 4.608, 8.586], [3.718, 6.494, 8.586], [-1.833, 6.494, 8.586], [-2.776, 2.775, 7.439], [2.775, 2.775, 7.439], [0.0, 0.0, 7.448], [0.0, 5.551, 7.448], [1.818, 6.512, 6.24], [-3.732, 6.512, 6.24], [-1.818, 4.589, 6.24], [3.733, 4.589, 6.24], [-0.961, 1.819, 6.24], [-0.961, 7.369, 6.24], [0.961, 9.283, 6.24], [0.961, 3.732, 6.24], [-5.551, 5.55, 5.51], [0.0, 5.55, 5.51], [-2.775, 2.775, 5.5], [-2.775, 8.326, 5.5], [4.325, 10.493, 15.585], [6.492, 8.893, 15.533], [2.2, 12.047, 15.539], [2.775, 8.314, 15.324], [4.95, 6.757, 15.579], [0.602, 9.875, 15.587], [6.76, 11.694, 15.581], [8.895, 10.148, 15.531], [4.598, 13.299, 15.533], [4.513, 11.932, 17.836], [6.543, 10.262, 17.834], [8.308, 8.324, 17.641], [2.563, 10.146, 17.665], [4.602, 8.512, 17.66], [6.377, 6.55, 17.836], [0.93, 8.104, 17.662], [2.97, 6.47, 17.66], [4.708, 4.518, 17.833], [4.61, 10.162, 19.866], [6.46, 8.312, 19.866], [2.759, 12.013, 19.866], [2.759, 8.312, 19.866], [4.61, 6.462, 19.866], [0.909, 10.162, 19.866], [6.46, 12.013, 19.866], [8.31, 10.162, 19.866], [4.61, 13.863, 19.866], [4.61, 12.013, 21.812], [6.46, 10.162, 21.812], [8.31, 8.312, 21.812], [2.759, 10.162, 21.812], [4.61, 8.312, 21.812], [6.46, 6.462, 21.812], [0.909, 8.312, 21.812], [2.759, 6.462, 21.812], [4.61, 4.612, 21.812]]}, "structure_relaxed_by_DFT": {"cell_angstrom": [[5.551, 5.551, 0.0], [-5.551, 5.551, 0.0], [0.0, 0.0, 27.312]], "elements": ["W", "W", "W", "W", "W", "W", "W", "W", "B", "B", "B", "B", "W", "W", "W", "W", "W", "W", "W", "W", "B", "B", "B", "B", "W", "W", "W", "W", "W", "W", "W", "W", "B", "B", "B", "B", "W", "W", "W", "W", "W", "W", "W", "W", "B", "B", "B", "B", "Pd", "Pd", "Pd", "Pd", "Pd", "Pd", "Pd", "Pd", "Pd", "Pd", "Pd", "Pd", "Pd", "Pd", "Pd", "Pd", "Pd", "Pd", "Pd", "Pd", "Pd", "Pd", "Pd", "Pd", "Pd", "Pd", "Pd", "Pd", "Pd", "Pd", "Pd", "Pd", "Pd", "Pd", "Pd", "Pd"], "positions_angstrom": [[-0.953, 3.667, 13.327], [-0.958, 9.324, 13.334], [0.954, 7.435, 13.328], [0.96, 1.779, 13.334], [-3.67, 4.596, 13.328], [1.775, 4.589, 13.334], [3.663, 6.502, 13.326], [-1.782, 6.507, 13.334], [-2.776, 2.776, 12.129], [-2.775, 8.326, 12.232], [-0.0, 11.102, 12.205], [-0.001, 5.551, 12.205], [1.813, 6.5, 10.958], [-3.716, 6.498, 10.965], [-1.812, 4.602, 10.958], [3.717, 4.603, 10.966], [-0.949, 1.812, 10.959], [-0.948, 7.385, 10.967], [0.948, 9.289, 10.957], [0.947, 3.716, 10.965], [-0.001, -0.0, 9.79], [-0.0, 5.551, 9.79], [-2.775, 2.775, 9.821], [2.776, 2.775, 9.786], [-0.943, 3.718, 8.586], [-0.943, 9.269, 8.586], [0.943, 7.384, 8.586], [0.943, 1.833, 8.586], [-3.718, 4.608, 8.586], [1.833, 4.608, 8.586], [3.718, 6.494, 8.586], [-1.833, 6.494, 8.586], [-2.776, 2.775, 7.439], [2.775, 2.775, 7.439], [0.0, 0.0, 7.448], [0.0, 5.551, 7.448], [1.818, 6.512, 6.24], [-3.732, 6.512, 6.24], [-1.818, 4.589, 6.24], [3.733, 4.589, 6.24], [-0.961, 1.819, 6.24], [-0.961, 7.369, 6.24], [0.961, 9.283, 6.24], [0.961, 3.732, 6.24], [-5.551, 5.55, 5.51], [0.0, 5.55, 5.51], [-2.775, 2.775, 5.5], [-2.775, 8.326, 5.5], [4.346, 10.501, 15.54], [6.496, 8.89, 15.476], [2.206, 12.05, 15.477], [2.774, 8.321, 15.279], [4.952, 6.746, 15.536], [0.596, 9.898, 15.541], [6.747, 11.695, 15.538], [8.889, 10.147, 15.475], [4.597, 13.309, 15.476], [4.563, 11.969, 17.785], [6.519, 10.229, 17.784], [8.315, 8.322, 17.594], [2.633, 10.158, 17.628], [4.609, 8.456, 17.627], [6.412, 6.52, 17.785], [0.933, 8.18, 17.626], [2.909, 6.478, 17.626], [4.676, 4.561, 17.785], [4.618, 10.169, 19.805], [6.468, 8.319, 19.805], [2.767, 12.02, 19.805], [2.767, 8.319, 19.805], [4.618, 6.469, 19.805], [0.917, 10.169, 19.805], [6.468, 12.02, 19.805], [8.318, 10.169, 19.805], [4.618, 13.87, 19.805], [4.618, 12.02, 21.751], [6.468, 10.169, 21.751], [8.318, 8.319, 21.751], [2.767, 10.169, 21.751], [4.618, 8.319, 21.751], [6.468, 6.469, 21.751], [0.917, 8.319, 21.751], [2.767, 6.469, 21.751], [4.618, 4.618, 21.751]]}, "work_of_adhesion_is_capped": "The calculated work to part is larger than the metal's own work of cohesion, so the work of adhesion is the latter. The work to part is the interface's, and a margin of under about 0.1 J/m² doesn't settle which would break first.", "notes_on_the_results": {"warnings": ["By PET-MAD's energies of known phases, these two would react, by 0.04 eV an atom. This is their contact before any new phase has grown."]}, "run_times": ["search of a film's placings with PET-MAD (84 atoms): 43 s on 16 vCPUs (AMD EPYC).", "r²SCAN+rVV10 relaxation of a slab, 5 runs (36 to 84 atoms): 23 to 216 s each on 16 vCPUs (AMD EPYC)."]}